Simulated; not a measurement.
{"formula": "IrPdGe2", "space_group": "Pmc2_1", "property": "Mössbauer parameters", "of": {"nucleus": "193Ir"}, "method": {"name": "r²SCAN", "program": "dft", "known_error": "These runs use's own PAW data, which differ from the ground state's."}, "notes": ["Spin–orbit coupling is left out, which can move the gradients at and beside Ir. In our tests it moved some heavy elements' by next to nothing, and Bi's in Bi₂Se₃ by over half."], "values": {"sites": {"Ir": {"isomer_shift_mm_per_s": -0.65, "quadrupole_splitting_mm_per_s": 1.8, "Vzz_1e21_V_per_m2": 11.1, "asymmetry": 0.54, "Vzz_axis": "along a"}}}, "structure": {"cell": {"a": 3.631, "b": 6.266, "c": 5.573}, "sites": [["Ir", "2a", 0, 0.0469, 0], ["Pd", "2b", 0.5, 0.4448, 0.0007], ["Ge", "2a", 0, 0.3246, 0.3134], ["Ge", "2b", 0.5, 0.1599, 0.6926]], "relaxed_in": "r²SCAN", "starting_structure": "a calculated one from the Open Quantum Materials Database"}, "ground_state": {"method": "r²SCAN", "program": "dft", "energy_above_hull_meV_per_atom": 0, "magnetic_order": "none"}, "notes_on_the_results": {"notes": ["The parameters are for atoms at rest. Velocities are for the γ ray of 73 keV. The splitting has the sign of eQVzz, for the ground level's tabulated quadrupole moment Q of +751 mb (Stone, IAEA, INDC(NDS)-0833, 2021).", "By Löwdin's projections in the DFT code, Ir's d orbitals hold 8.09 electrons, and dxy + dx²−y² − (dxz + dyz)/2 − dz² is −0.12, with z along the axis of Vzz. These counts move charge from anions to cations, so they compare only between sites with like neighbours, and to about 0.03 electron. A positive imbalance makes Vzz more positive, but uneven p orbitals, which aren't counted, often outweigh it.", "The isomer shift is against Ir metal, from the density at the nucleus by a straight line that is fitted to the measured shifts of 7 sites. So few sites make the known error itself unsure, and five of them are complex ions, which we calculated in salts of our own choice."]}, "run_times": {"this_property": ["r²SCAN single point with electric field gradients (8 atoms, 3,168 k-points): 3.6 min on 4 vCPUs (Intel Xeon).", "r²SCAN single point with electric field gradients on a coarser k-mesh as a check (8 atoms, 1,456 k-points): 2.1 min on 4 vCPUs (Intel Xeon).", "r²SCAN single point (8 atoms, 672 k-points): 52 s on 4 vCPUs (AMD EPYC).", "Together these used 27 vCPU-minutes."]}}